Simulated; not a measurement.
{"step": "CH2NH2* → CH2* + NH2*", "face": "Al₃Ta(110)", "about": "Part of a network of reactions for the thermal atomic layer deposition of Al3Ta on itself. The slab was cut from the crystal at rev-vdW-DF2's lattice (a = 3.846, c = 8.550 Å), and is 8.1 Å thick, with its lowest 57% of atoms held and Al outermost. In rev-vdW-DF2 it had the lowest surface energy of 23 endings of 9 low-index faces that aren't polar, each in its smallest cell, at chemical potentials midway between those of the film's equilibria with its two neighbouring solids. In rev-vdW-DF2's tests of this slab with Cl, CO and an adatom, a finer k-mesh than the energies' moved an energy of adsorption by up to 0.01 eV (0.7%), a wider cell (where the site was the same) by 0.01 eV (0.6%), and more held layers by 0.04 eV (2.3%), where the percentages are of those energies' mean size.", "method": "Plane-wave PAW DFT in our DFT code. rev-vdW-DF2 made the structures and vibrations, from starts that learned potentials proposed, and r²SCAN+rVV10, optB88-vdW and RPBE are single points on those structures. optB88-vdW is close kin to rev-vdW-DF2, so their agreement shows little, and RPBE has no dispersion, so it binds large fragments too weakly. A star marks what is adsorbed. Each fragment is alone in its cell on a clean face, where a film that grows is crowded and rough. Energies are electronic, with no zero-point energy unless they say so. The slab is Al66Ta18, with its lowest 48 atoms held, in a cell of 1.40 nm² by 25 Å, with a dipole correction. Its k-mesh is 2×2 shifted for structures and 3×3 for energies, which are extrapolated from a Gaussian smearing of 0.2 eV. Each energy had a search for lower electronic states. rev-vdW-DF2's also tested for a magnet, and the other methods have spin only where it found one. Wavenumbers are with the slab held still, so by the reduced mass the stretch of a bond to one of its atoms is too low, by up to about half where that atom is much the lighter. Reactants and products are each at their lowest found, and apart, from runs that aren't among those timed here. Atoms count as bonded within 1.22 times the sum of their covalent radii plus 0.1 Å, and hollows of different stacking aren't told apart.", "search": "The learned potential PET-MAD began 18 scans and 40 guesses with the bonds half made, and refined the lowest, which it also tried at 24 other places. Another learned potential climbed from 32 copies of the lowest tops. DFT tried 4 of the lowest paths, and a lower one may exist. Moves between sites and conformers are taken to be faster than the step. One calculator jumped between all these structures, which is the likely cause of any warning on its trajectory's energy.", "known_errors": ["Against 15 barriers of small molecules on Ru, Rh, Ir and NiAl, derived from measurements (three are those of functionals that match molecular beams, one of them RPBE), the mean absolute error was 0.41 eV (46% of the mean size) in rev-vdW-DF2, 0.50 (55%) in r²SCAN+rVV10, 0.35 (39%) in optB88-vdW and 0.16 (18%) in RPBE. On average rev-vdW-DF2 put the 7 from the gas 0.56 eV (77%) too low, the 5 splittings on the surface 0.29 eV (31%) too low and the 3 recombinations 0.28 eV (22%) too high. In rev-vdW-DF2, 29 differences between them of over 0.2 eV (0.87 on average) were 58% off, and 86% had the right sign. So rev-vdW-DF2 missed our pass mark (0.2 eV and 25%, with differences under 50% off and 85% right in sign). RPBE met it. Trends between faces are barely tested. No measured case had a halogen, a precursor or a large ligand, or was on Mo or a silicide.", "A random 162 steps were searched again on PET-MAD alone, about three times as hard and from another seed. In rev-vdW-DF2 its top was over 0.1 eV lower (about 14% of a typical barrier) in 24, and that much higher in 11. Only 10 of the lower ones were converged saddles that lead to the products, and those were at most 0.5 eV lower.", "As a test of the program alone, VASP made r²SCAN+rVV10 single points on the same structures for 1099 steps of smaller fragments without spin. Its barriers differed from our DFT code's by a mean 0.004 eV (0.6% of their mean size), and by at most 0.03."], "outcome": "The top is a saddle that was converged on DFT's forces, with a negative curvature along its mode. DFT relaxations from its two sides gave the structures before and after it. Those could stop at 0.05 eV/Å, so either may be a shelf and no true minimum.", "top_above_the_reactants_eV": {"rev-vdW-DF2": 1.55, "r²SCAN+rVV10": 1.68, "optB88-vdW": 1.49, "RPBE": 1.53, "range": "0.19 eV, 12% of their mean size (0.19 eV without RPBE)"}, "reaction_energy_eV": {"rev-vdW-DF2": -0.66, "r²SCAN+rVV10": -0.68, "optB88-vdW": -0.74, "RPBE": -0.62, "range": "0.12 eV, 18% of their mean size (0.08 eV without RPBE)", "signs": "agree"}, "rates": {"about": "By transition-state theory, at kT/h over the highest in free energy of the top and the two sides, with no tunnelling, diffusion or count of equivalent paths. Where two fragments meet, a constant is per site, and is to be multiplied by both coverages. The adsorbate's atoms vibrate harmonically on a rigid slab, with imaginary modes and those under 50 cm⁻¹ raised to that, which understates the entropy of what is loosely bound.", "°C": [200, 300, 400], "forward": {"rev-vdW-DF2_zero_point_change_to_the_top_eV": -0.17, "rev-vdW-DF2_prefactor_over_the_top_at_300_°C_per_s": "3.4e+13", "log10_rate_constant_per_s": {"rev-vdW-DF2": [-1.3, 1.4, 3.3], "r²SCAN+rVV10": [-2.7, 0.3, 2.4], "optB88-vdW": [-0.6, 2.0, 3.8], "RPBE": [-1.1, 1.6, 3.5], "range": [2.1, 1.7, 1.4], "range_without_RPBE": [2.1, 1.7, 1.4]}}, "backward": {"rev-vdW-DF2_zero_point_change_to_the_top_eV": -0.06, "rev-vdW-DF2_prefactor_over_the_top_at_300_°C_per_s": "3.9e+13", "log10_rate_constant_per_s": {"rev-vdW-DF2": [-9.5, -5.4, -2.5], "r²SCAN+rVV10": [-11.0, -6.7, -3.6], "optB88-vdW": [-9.5, -5.4, -2.5], "RPBE": [-8.8, -4.8, -2.0], "range": [2.2, 1.9, 1.6], "range_without_RPBE": [1.5, 1.3, 1.1]}}}, "in_rev-vdW-DF2": {"apart": {"CH2NH2*": "C to 1 Al; N to 1 Al", "CH2*": "C to 2 Al", "NH2*": "N to 2 Al"}, "along_the_path": {"before": {"eV_against_the_top_on_the_structures_mesh": -1.54, "parting_C1–N4_Å": 1.51, "bonded": "C to 1 Al; N to 1 Al"}, "top": {"eV_against_the_top_on_the_structures_mesh": 0.0, "parting_C1–N4_Å": 2.39, "bonded": "C to 1 Al; N to 1 Al"}, "after": {"eV_against_the_top_on_the_structures_mesh": -1.93, "parting_C1–N4_Å": 3.2, "bonded": "C to 2 Al; N to 2 Al"}}, "at_the_top": {"bonds_to_the_slab_Å": {"C1–Al(s)": [1.96], "N4–Al(s)": [1.87]}, "own_bonds_Å": {"C1–H2": 1.1, "C1–H3": 1.1, "N4–H5": 1.02, "N4–H6": 1.02}, "bader_charge_e": -1.35, "bader_charges_e": {"C1": -0.8, "H2": 0.02, "H3": 0.02, "N4": -1.31, "H5": 0.36, "H6": 0.36}, "work_function_eV": {"clean": 4.01, "with_it": 3.85}, "largest_move_of_a_slab_atom_Å": 0.21, "wavenumbers_cm-1": "306i 96 107 141 440 470 489 537 540 589 657 802 1310 1490 2975 3065 3392 3498", "structure_Å": "C1 0.00 0.00 1.93; H2 0.04 0.84 2.64; H3 -0.13 -0.96 2.44; N4 -2.36 0.35 2.01; H5 -2.32 1.19 2.59; H6 -2.68 -0.45 2.57; Al(s) 0.79 0.19 0.15; Al(s) -1.93 0.25 0.20"}}, "run_times": ["a search for a fragment's poses with the learned potential PET-MAD (90 atoms): 231 s on 16 vCPUs (Intel Xeon).", "a search for a step's saddles with the learned potential PET-MAD (90 atoms): 751 s on 16 vCPUs (AMD EPYC).", "rev-vdW-DF2 search for a saddle and its ends in our DFT code, with the learned potential PET-MAD choosing the steps, 2 runs (90 atoms): 402 to 1,732 s each on 16 vCPUs (AMD EPYC, Intel Xeon).", "rev-vdW-DF2 relaxation of a slab in our DFT code (84 atoms): 35 s on 16 vCPUs (AMD EPYC).", "rev-vdW-DF2 single point on a slab in our DFT code, with a search for lower electronic states, 3 runs (84 to 90 atoms): 18 to 1,232 s each on 16 vCPUs (AMD EPYC, Intel Xeon).", "r²SCAN+rVV10 single point on a slab in our DFT code, with a search for lower electronic states, 2 runs (84 to 90 atoms): 126 to 359 s each on 16 vCPUs (AMD EPYC, Intel Xeon).", "optB88-vdW single point on a slab in our DFT code, with a search for lower electronic states, 2 runs (84 to 90 atoms): 29 to 60 s each on 16 vCPUs (AMD EPYC).", "RPBE single point on a slab in our DFT code, with a search for lower electronic states, 2 runs (84 to 90 atoms): 28 to 93 s each on 16 vCPUs (AMD EPYC, Intel Xeon).", "searches for saddles and their ends with a learned potential, and not DFT (90 atoms): 30 s on one shared H100.", "rev-vdW-DF2 force constants of an adsorbate by finite differences in our DFT code (90 atoms): 790 s on 16 vCPUs (Intel Xeon)."]}